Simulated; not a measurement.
{"formula": "VMoPt4", "space_group": "Pmmm", "property": "plasma frequency and Fermi velocity", "method": {"name": "r²SCAN", "program": "The DFT code and BoltzTraP2 26.3.1", "known_error": "In our tests on 28 metals, its plasma frequencies missed the measured ones by 13% in the median and were mostly too high, most of all in the magnets Fe and FeSn, at 1.7 and 2.6 times the measured."}, "notes": ["BoltzTraP2 interpolated the bands from 3982 irreducible k-points. The sums over the Fermi surface are at 300 K, without spin–orbit coupling. The plasma frequency is Drude's, unscreened. All electrons are taken to have one mean free path λ, which isn't calculated. Correlations that make electrons heavier are left out.", "These are the figures of the magnetic order that is given, and can change much with that order."], "caution": "The crystal's structure or ground state is in some doubt; see the notes after the results.", "structure": {"cell": {"a": 2.747, "b": 3.898, "c": 8.318}, "sites": [["V", "1a", 0, 0, 0], ["Mo", "1h", 0.5, 0.5, 0.5], ["Pt", "2q", 0, 0, 0.3355], ["Pt", "2t", 0.5, 0.5, 0.1613]], "relaxed_in": "r²SCAN", "starting_structure": "a calculated one from the Open Quantum Materials Database"}, "values": {"plasma_frequency_eV": 4.4, "rms_fermi_velocity_1e5_m_per_s": 4.78, "resistivity_times_mean_free_path_1e-16_ohm_m2": 13.7, "lowest_plasma_frequency_eV": 3.37, "highest_plasma_frequency_eV": 5.69, "resistivity_times_mean_free_path_along_best_axis_1e-16_ohm_m2": 8.57, "resistivity_times_mean_free_path_along_worst_axis_1e-16_ohm_m2": 21.8}, "ground_state": {"method": "r²SCAN", "program": "dft", "energy_above_hull_meV_per_atom": 0, "magnetic_order": "antiferromagnetic"}, "notes_on_the_results": {"notes": ["The plasma frequency is 5.69 eV along a, 3.79 along b and 3.37 along c, with a root mean square of 4.40. On their own k-mesh, these sums have 0.48 states per eV and atom at the Fermi level.", "The resistivity times λ is 8.57 × 10⁻¹⁶ Ω m² along a, 17.9 along b and 21.8 along c, with a harmonic mean of 13.7.", "The remaining notes are on the crystal's structure and ground state.", "Only some starts reach its moments, and DFT often gives such a metal moments that the real one lacks, so this one's may not be real."]}, "run_times": {"this_property": ["r²SCAN single point with band energies, 18 runs (12 atoms, 495 k-points, spin-polarised): from 25 s (bands at 77 k-points) to 70 s (bands at 497 k-points) on 16 vCPUs (AMD EPYC), summing to 16 min.", "BoltzTraP2, band interpolation and Boltzmann transport, 4 runs (12 atoms, 16 bands): from 8 s (77 irreducible k-points) to 23 s (1,407 irreducible k-points) on 4 vCPUs (AMD EPYC), summing to 51 s.", "BoltzTraP2, band interpolation and Boltzmann transport (12 atoms, 16 bands, 3,982 irreducible k-points): 79 s on 32 vCPUs (AMD EPYC).", "Together these used 5.1 vCPU-hours."]}}